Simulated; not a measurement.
{"formula": "La2Co4AlGe3", "space_group": "P-4m2", "property": "plasma frequency and Fermi velocity", "method": {"name": "r²SCAN", "program": "The DFT code and BoltzTraP2 26.3.1", "known_error": "In our tests on 28 metals, its plasma frequencies missed the measured ones by 13% in the median and were mostly too high, most of all in the magnets Fe and FeSn, at 1.7 and 2.6 times the measured."}, "notes": ["BoltzTraP2 interpolated the bands from 3444 irreducible k-points. The sums over the Fermi surface are at 300 K, without spin–orbit coupling, averaged over magnetic domains. The plasma frequency is Drude's, unscreened. All electrons are taken to have one mean free path λ, which isn't calculated. Correlations that make electrons heavier are left out.", "These are the figures of the magnetic order that is given, and can change much with that order.", "The remaining notes are on the crystal's structure and ground state.", "r²SCAN puts the magnetic metals Cr, Fe and Co too low in energy beside many of their compounds, so one that has been made can seem unstable, most of all where that element is among its competing phases.", "r²SCAN can give a metal moments that are too large, or that the real one lacks, and can choose the wrong order."], "caution": "The crystal's structure or ground state is in some doubt; see the notes after the results.", "structure": {"cell": {"a": 4.131, "c": 10.119}, "sites": [["La", "2g", 0, 0.5, 0.2514], ["Co", "1a", 0, 0, 0], ["Co", "1b", 0.5, 0.5, 0], ["Co", "2g", 0, 0.5, 0.6304], ["Al", "1c", 0.5, 0.5, 0.5], ["Ge", "1d", 0, 0, 0.5], ["Ge", "2g", 0, 0.5, 0.8742]], "relaxed_in": "r²SCAN", "starting_structure": "a guess, made by putting other elements into a known structure and scaling its cell"}, "values": {"plasma_frequency_eV": 1.9, "rms_fermi_velocity_1e5_m_per_s": 1.9, "resistivity_times_mean_free_path_1e-16_ohm_m2": 28.7, "lowest_plasma_frequency_eV": 1.56, "highest_plasma_frequency_eV": 2.04, "resistivity_times_mean_free_path_along_best_axis_1e-16_ohm_m2": 25.6, "resistivity_times_mean_free_path_along_worst_axis_1e-16_ohm_m2": 38.0}, "ground_state": {"method": "r²SCAN", "program": "dft", "energy_above_hull_meV_per_atom": 131, "magnetic_order": "antiferromagnetic"}, "notes_on_the_results": {"notes": ["The plasma frequency is 2.04 eV in the ab plane and 1.56 along c, with a root mean square of 1.90. On their own k-mesh, these sums have 0.66 states per eV and atom at the Fermi level.", "The resistivity times λ is 25.6 × 10⁻¹⁶ Ω m² in the ab plane and 38.0 along c, with a harmonic mean of 28.7.", "The remaining notes are on the crystal's structure and ground state.", "In its magnetic order, a distortion strains the crystal by up to 0.5% and shifts atoms by up to 0.02 Å, which is averaged out in the structure that is given."]}, "run_times": {"this_property": ["r²SCAN single point with band energies, 21 runs (20 atoms, 280 k-points, spin-polarised): from 2.1 min (bands at 67 k-points) to 5.2 min (bands at 383 k-points) on 16 vCPUs (AMD EPYC), summing to 86 min.", "BoltzTraP2, band interpolation and Boltzmann transport, 4 runs (20 atoms): from 4 s (18 bands, 67 irreducible k-points) to 9 s (20 bands, 1,233 irreducible k-points) on 4 vCPUs (AMD EPYC), summing to 22 s.", "BoltzTraP2, band interpolation and Boltzmann transport (20 atoms, 20 bands, 3,444 irreducible k-points): 87 s on 32 vCPUs (AMD EPYC).", "Together these used 24 vCPU-hours."]}}